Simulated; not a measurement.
{"formula": "C9H11Cd2NO13", "space_group": "P-1", "property": "refractive index and optical absorption", "method": {"name": "r²SCAN+rVV10 by independent particles, moved to HSE06's gap, without excitons, local fields, phonons or spin–orbit coupling", "program": "dft", "known_error": "In our tests on 54 crystals with direct gaps over 1.2 eV, it missed the refractive index measured below the gap by 3% on average, while Abbe numbers were about a quarter too high, and absorption near the edge was often only half the measured."}, "notes": ["Local fields, which are strong in a molecule or a molecular ion, would lower the index most along its bonds, and can halve the birefringence, though they hardly changed a carbonate's.", "Coordinates of k are in the reciprocal axes of the conventional cell.", "The remaining notes are on the crystal's structure and ground state.", "The gap in r²SCAN+rVV10 is typically 20 to 30% too narrow, by our tests."], "values": {"refractive_index_at_long_wavelengths": 1.73, "electronic_permittivity": 3.0, "refractive_index_at_589_nm": 1.77, "refractive_index_at_589_nm_by_polarisation": {"nearly perpendicular to the bc plane": 1.63, "at 23° from b": 1.81, "at 24° from c": 1.85}, "birefringence_at_long_wavelengths": 0.191, "birefringence_at_589_nm": 0.219, "abbe_number": 29, "onset_of_direct_absorption_at_1_per_μm_eV": 4.48, "onset_above_band_gap_eV": 0.14, "onset_of_direct_absorption_at_10_per_μm_eV": 4.7, "direct_absorption_at_589_nm_per_μm": 0, "efficiency_of_an_ideal_solar_cell_0.5_μm_thick_by_direct_absorption_percent": 0.0}, "structure": {"cell": {"a": 8.226, "b": 8.444, "c": 11.397, "alpha": 89.91, "beta": 69.97, "gamma": 67.08}, "sites": [["N", "2i", 0.238, 0.4476, 0.0107], ["H", "2i", 0.0182, 0.2031, 0.5582], ["H", "2i", 0.0043, 0.2875, 0.4311], ["H", "2i", 0.0321, 0.0349, 0.7181], ["H", "2i", 0.1643, 0.1334, 0.682], ["H", "2i", 0.2143, 0.8496, 0.8477], ["H", "2i", 0.2107, 0.3183, 0.5037], ["H", "2i", 0.2838, 0.9035, 0.5177], ["H", "2i", 0.3846, 0.8926, 0.3705], ["H", "2i", 0.4109, 0.2546, 0.5181], ["H", "2i", 0.4097, 0.1403, 0.3154], ["H", "2i", 0.4575, 0.0095, 0.8007], ["Cd", "2i", 0.2666, 0.1987, 0.1115], ["Cd", "2i", 0.353, 0.5576, 0.4034], ["C", "2i", 0.1838, 0.6125, 0.7129], ["C", "2i", 0.2075, 0.5976, 0.8376], ["C", "2i", 0.2124, 0.2937, 0.8444], ["C", "2i", 0.2156, 0.4539, 0.9005], ["C", "2i", 0.2221, 0.7353, 0.8931], ["C", "2i", 0.2455, 0.7268, 0.0083], ["C", "2i", 0.2565, 0.5773, 0.063], ["C", "2i", 0.2599, 0.8784, 0.0643], ["C", "2i", 0.3019, 0.5493, 0.1795], ["O", "2i", 0.0219, 0.6882, 0.4781], ["O", "2i", 0.0199, 0.6735, 0.7115], ["O", "2i", 0.113, 0.9961, 0.1429], ["O", "2i", 0.1239, 0.0556, 0.6446], ["O", "2i", 0.2023, 0.2952, 0.7372], ["O", "2i", 0.2268, 0.1694, 0.9075], ["O", "2i", 0.312, 0.4119, 0.225], ["O", "2i", 0.345, 0.2932, 0.4589], ["O", "2i", 0.333, 0.6661, 0.2249], ["O", "2i", 0.3338, 0.5765, 0.6156], ["O", "2i", 0.3792, 0.8229, 0.4395], ["O", "2i", 0.4107, 0.0524, 0.2588], ["O", "2i", 0.4148, 0.8925, 0.0201]], "relaxed_in": "r²SCAN+rVV10", "starting_structure": "a measured one from the Crystallography Open Database"}, "ground_state": {"method": "r²SCAN+rVV10", "program": "dft", "energy_above_hull_meV_per_atom": 102, "magnetic_order": "none"}, "notes_on_the_results": {"notes": ["Every transition is moved up by 1.09 eV, which makes the least direct gap 4.48 eV, as in HSE06. The band gap in HSE06 is 4.34 eV, and without phonons nothing is absorbed between the two.", "The transition across r²SCAN+rVV10's least direct gap, at the zone-boundary point k = (0.5, 0.5, 0), is forbidden or nearly so: its Kane energy 2|p|²/m is under 0.01 eV. The first transition at that point whose mean Kane energy is 1 eV or more lies 0.50 eV higher.", "Some polarisation reaches 1 per μm at 4.48 eV, and at 4.69 eV all of them do, a spread of 0.21 eV. The first polarisation lies at 28° from c and the last at 29° from a, 74° apart.", "Up to 11 eV, the mean ε₂, smoothed by 0.1 eV, has peaks of 2.5 at 5.0 eV, 2.5 at 5.5 eV, 1.3 at 6.8 eV and 2.6 at 8.0 eV.", "The onsets share the error of HSE06's gap. In our tests on crystals other than halides to which it gave 4 to 6 eV, HSE06 missed 14 measured band gaps by 0.4 eV on average, nearly always too narrow, and 28 edges of absorption by as much, either way."]}, "run_times": {"this_property": ["HSE06 single point with band energies (72 atoms, 12 k-points, bands at 7 k-points): 52 s on 32 vCPUs (AMD EPYC).", "r²SCAN+rVV10 single point with independent-particle optics (72 atoms, 36 k-points, 338 bands, k·p interpolation between the k-points): 86 s on 16 vCPUs (AMD EPYC).", "r²SCAN+rVV10 single point with independent-particle optics (72 atoms, 36 k-points, 1 k-point for the optics, 99 empty bands): 50 s on 16 vCPUs (AMD EPYC).", "Together these used 64 vCPU-minutes."]}}